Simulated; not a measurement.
{"material": "amorphous Ge₀.₇Al₀.₃O₁.₈₅ on 4H-SiC", "family": "amorphous insulators on GaN and silicon carbide", "design": {"channel": "4H-SiC", "host": "Ge", "guest": "Al", "share": 0.3, "nitrogen": 0}, "what": "one periodic stack of amorphous Ge₀.₇Al₀.₃O₁.₈₅ and 4H-SiC(0001), with two interfaces", "formula": "Al12C120Ge28H24O86Si120", "method": "Quenched from the melt with the learned potential PET-MAD, and partly relaxed in r²SCAN with the channel's inner planes held. The barriers use this stack's line-up, HSE06 edges for the channel, and dielectric-dependent PBE0 edges for the vibrating glass. The channel is two mirrored halves, whose backs are capped with hydrogen and face each other across a gap.", "check_against_measurements": {"summary": "Barriers for holes were compared with 18 photoemission values from three groups, mostly of simple oxides on GaN. A change of insulator within one group's values was 0.63 eV off, against 1.03 eV for predicting no change, but among the metal oxides alone it was hardly better than predicting no change. Barriers for electrons failed the same check (1.6 eV off, no better than no change), and oxynitrides, the interface's own dipole and the other properties are unchecked.", "properties": {"barrier for holes": {"bar": "missed, with an error in a change of 0.63 eV, where 0.5 was allowed and predicting no change gives 1.03", "least_change_taken_as_resolved": "0.65 eV"}}, "failed": {"barrier for electrons": "an error in a change of 1.63 eV, against a bar of 0.50 and 1.60 for predicting no change"}}, "known_limit": "Against 12 measured cases on GaN and SiC, ten of this method's conduction edges were within about 0.8 eV, as often high as low. MgO's was about 3 eV too low, and that of an oxide of Al and Ti 1.5 eV too high. So a change in the barrier for electrons between insulators was no better than predicting none.", "caveats": ["By our own rule, a cell is partly crystallised if its cations' strongest Bragg peak is over half a perfect crystal's. Glassy ones have 0.15 to 0.4 of it, and some lie between.", "The hybrid's gaps of these glasses can miss those of real films by about 2 eV either way. Silica's is 9.9 eV against a measured 8.9 (Afanas'ev and Stesmans, 2000), and MgO's barriers on GaN are 2.3 eV for holes and 0.1 for electrons, against a measured 1.2 and 2.8 (Supardan and colleagues, 2019)."], "quench_ps": 13.8, "partly_crystallised": false, "strongest_bragg_peak_of_the_cations": 0.25, "barriers_ev": {"electrons": 0.742, "holes": 2.879}, "r2scan_gap_at_one_k_point_ev": 0.018, "largest_force_left_ev_angstrom": 0.336, "structure_from_learned_potential": {"lattice_angstrom": [[9.228, 5.328, 0.0], [-9.228, 5.328, 0.0], [0.0, 0.0, 46.674]], "sites_fractional": [["Si", 0.0089, 0.508, 0.5887], ["Si", 0.1688, 0.8414, 0.5878], ["Si", 0.0008, 0.0121, 0.5888], ["Si", 0.167, 0.3379, 0.5858], ["Si", 0.3345, 0.6726, 0.5868], ["Si", 0.3336, 0.1735, 0.5884], ["Si", 0.5022, 0.512, 0.589], ["Si", 0.6696, 0.8375, 0.5868], ["Si", 0.5031, 0.0052, 0.5879], ["Si", 0.6701, 0.3378, 0.5879], ["Si", 0.8346, 0.6694, 0.5874], ["Si", 0.8345, 0.1719, 0.5864], ["C", 0.169, 0.6739, 0.5736], ["C", 0.3362, 0.0064, 0.5743], ["C", 0.1672, 0.1713, 0.5732], ["C", 0.334, 0.5048, 0.5736], ["C", 0.5018, 0.8373, 0.5738], ["C", 0.5027, 0.342, 0.5754], ["C", 0.6691, 0.6709, 0.5733], ["C", 0.8343, 0.0054, 0.5736], ["C", 0.6686, 0.1706, 0.5731], ["C", 0.8391, 0.5043, 0.5745], ["C", 0.0006, 0.8417, 0.5752], ["C", 0.0004, 0.3383, 0.5733], ["Si", 0.1668, 0.6678, 0.5334], ["Si", 0.3339, 0.0011, 0.5339], ["Si", 0.1666, 0.1669, 0.5333], ["Si", 0.3337, 0.5006, 0.5334], ["Si", 0.5001, 0.834, 0.5335], ["Si", 0.5004, 0.3352, 0.5343], ["Si", 0.6668, 0.6668, 0.5334], ["Si", 0.8336, 0.0008, 0.5333], ["Si", 0.6669, 0.1671, 0.5332], ["Si", 0.8346, 0.5005, 0.5339], ["Si", 0.0, 0.8353, 0.5341], ["Si", 0.9996, 0.3343, 0.5332], ["C", 0.1667, 0.5, 0.5198], ["C", 0.3333, 0.8333, 0.5198], ["C", 0.1667, 1.0, 0.5198], ["C", 0.3333, 0.3333, 0.5198], ["C", 0.5, 0.6667, 0.5198], ["C", 0.5, 0.1667, 0.5198], ["C", 0.6667, 0.5, 0.5198], ["C", 0.8333, 0.8333, 0.5198], ["C", 0.6667, 1.0, 0.5198], ["C", 0.8333, 0.3333, 0.5198], ["C", 0.0, 0.6667, 0.5198], ["C", 0.0, 0.1667, 0.5198], ["Si", 0.1667, 0.5, 0.4793], ["Si", 0.3333, 0.8333, 0.4793], ["Si", 0.1667, 1.0, 0.4793], ["Si", 0.3333, 0.3333, 0.4793], ["Si", 0.5, 0.6667, 0.4793], ["Si", 0.5, 0.1667, 0.4793], ["Si", 0.6667, 0.5, 0.4793], ["Si", 0.8333, 0.8333, 0.4793], ["Si", 0.6667, 1.0, 0.4793], ["Si", 0.8333, 0.3333, 0.4793], ["Si", 0.0, 0.6667, 0.4793], ["Si", 0.0, 0.1667, 0.4793], ["C", 0.1667, 0.6667, 0.4657], ["C", 0.3333, 0.0, 0.4657], ["C", 0.1667, 0.1667, 0.4657], ["C", 0.3333, 0.5, 0.4657], ["C", 0.5, 0.8333, 0.4657], ["C", 0.5, 0.3333, 0.4657], ["C", 0.6667, 0.6667, 0.4657], ["C", 0.8333, 0.0, 0.4657], ["C", 0.6667, 0.1667, 0.4657], ["C", 0.8333, 0.5, 0.4657], ["C", 0.0, 0.8333, 0.4657], ["C", 0.0, 0.3333, 0.4657], ["Si", 0.1667, 0.6667, 0.4253], ["Si", 0.3333, 0.0, 0.4253], ["Si", 0.1667, 0.1667, 0.4253], ["Si", 0.3333, 0.5, 0.4253], ["Si", 0.5, 0.8333, 0.4253], ["Si", 0.5, 0.3333, 0.4253], ["Si", 0.6667, 0.6667, 0.4253], ["Si", 0.8333, 0.0, 0.4253], ["Si", 0.6667, 0.1667, 0.4253], ["Si", 0.8333, 0.5, 0.4253], ["Si", 0.0, 0.8333, 0.4253], ["Si", 0.0, 0.3333, 0.4253], ["C", 1.0, 0.5, 0.4119], ["C", 0.1667, 0.8333, 0.4119], ["C", 0.0, 0.0, 0.4119], ["C", 0.1667, 0.3333, 0.4119], ["C", 0.3333, 0.6667, 0.4119], ["C", 0.3333, 0.1667, 0.4119], ["C", 0.5, 0.5, 0.4119], ["C", 0.6667, 0.8333, 0.4119], ["C", 0.5, 1.0, 0.4119], ["C", 0.6667, 0.3333, 0.4119], ["C", 0.8333, 0.6667, 0.4119], ["C", 0.8333, 0.1667, 0.4119], ["Si", 1.0, 0.5, 0.3714], ["Si", 0.1667, 0.8333, 0.3714], ["Si", 0.0, 0.0, 0.3714], ["Si", 0.1667, 0.3333, 0.3714], ["Si", 0.3333, 0.6667, 0.3714], ["Si", 0.3333, 0.1667, 0.3714], ["Si", 0.5, 0.5, 0.3714], ["Si", 0.6667, 0.8333, 0.3714], ["Si", 0.5, 1.0, 0.3714], ["Si", 0.6667, 0.3333, 0.3714], ["Si", 0.8333, 0.6667, 0.3714], ["Si", 0.8333, 0.1667, 0.3714], ["C", 0.1667, 0.6667, 0.3578], ["C", 0.3333, 0.0, 0.3578], ["C", 0.1667, 0.1667, 0.3578], ["C", 0.3333, 0.5, 0.3578], ["C", 0.5, 0.8333, 0.3578], ["C", 0.5, 0.3333, 0.3578], ["C", 0.6667, 0.6667, 0.3578], ["C", 0.8333, 0.0, 0.3578], ["C", 0.6667, 0.1667, 0.3578], ["C", 0.8333, 0.5, 0.3578], ["C", 0.0, 0.8333, 0.3578], ["C", 0.0, 0.3333, 0.3578], ["H", 0.1667, 0.6667, 0.3349], ["H", 0.3333, 0.0, 0.3349], ["H", 0.1667, 0.1667, 0.3349], ["H", 0.3333, 0.5, 0.3349], ["H", 0.5, 0.8333, 0.3349], ["H", 0.5, 0.3333, 0.3349], ["H", 0.6667, 0.6667, 0.3349], ["H", 0.8333, 0.0, 0.3349], ["H", 0.6667, 0.1667, 0.3349], ["H", 0.8333, 0.5, 0.3349], ["H", 0.0, 0.8333, 0.3349], ["H", 0.0, 0.3333, 0.3349], ["Si", 0.0002, 0.5047, 0.0003], ["Si", 0.168, 0.8316, 0.9997], ["Si", 0.0016, 0.9974, 0.9997], ["Si", 0.1609, 0.3318, 0.9987], ["Si", 0.3323, 0.6674, 0.9996], ["Si", 0.3285, 0.162, 0.9975], ["Si", 0.4962, 0.4914, 0.999], ["Si", 0.6648, 0.8299, 0.0022], ["Si", 0.4991, 0.9938, 0.0003], ["Si", 0.6725, 0.331, 0.9977], ["Si", 0.8321, 0.6674, 0.999], ["Si", 0.8317, 0.16, 0.9993], ["C", 0.1681, 0.6677, 0.0144], ["C", 0.3337, 0.9987, 0.0129], ["C", 0.1656, 0.1663, 0.0129], ["C", 0.331, 0.4979, 0.0123], ["C", 0.4988, 0.8297, 0.0148], ["C", 0.4997, 0.3267, 0.0119], ["C", 0.6627, 0.6611, 0.0135], ["C", 0.8352, 0.9975, 0.0142], ["C", 0.6665, 0.1618, 0.0128], ["C", 0.832, 0.5012, 0.0133], ["C", 0.0017, 0.8318, 0.0135], ["C", 0.9948, 0.3319, 0.0129], ["Si", 0.167, 0.6672, 0.054], ["Si", 0.3335, 0.0002, 0.0534], ["Si", 0.1667, 0.1667, 0.0532], ["Si", 0.3329, 0.4996, 0.0531], ["Si", 0.4995, 0.8325, 0.0543], ["Si", 0.4999, 0.3317, 0.0528], ["Si", 0.6657, 0.665, 0.0537], ["Si", 0.8343, 0.0002, 0.0541], ["Si", 0.6668, 0.1661, 0.0533], ["Si", 0.8328, 0.5003, 0.0534], ["Si", 0.0005, 0.833, 0.0536], ["Si", 0.9987, 0.3328, 0.0534], ["C", 0.1667, 0.5, 0.0673], ["C", 0.3333, 0.8333, 0.0673], ["C", 0.1667, 1.0, 0.0673], ["C", 0.3333, 0.3333, 0.0673], ["C", 0.5, 0.6667, 0.0673], ["C", 0.5, 0.1667, 0.0673], ["C", 0.6667, 0.5, 0.0673], ["C", 0.8333, 0.8333, 0.0673], ["C", 0.6667, 1.0, 0.0673], ["C", 0.8333, 0.3333, 0.0673], ["C", 0.0, 0.6667, 0.0673], ["C", 0.0, 0.1667, 0.0673], ["Si", 0.1667, 0.5, 0.1079], ["Si", 0.3333, 0.8333, 0.1079], ["Si", 0.1667, 1.0, 0.1079], ["Si", 0.3333, 0.3333, 0.1079], ["Si", 0.5, 0.6667, 0.1079], ["Si", 0.5, 0.1667, 0.1079], ["Si", 0.6667, 0.5, 0.1079], ["Si", 0.8333, 0.8333, 0.1079], ["Si", 0.6667, 1.0, 0.1079], ["Si", 0.8333, 0.3333, 0.1079], ["Si", 0.0, 0.6667, 0.1079], ["Si", 0.0, 0.1667, 0.1079], ["C", 0.1667, 0.6667, 0.1214], ["C", 0.3333, 0.0, 0.1214], ["C", 0.1667, 0.1667, 0.1214], ["C", 0.3333, 0.5, 0.1214], ["C", 0.5, 0.8333, 0.1214], ["C", 0.5, 0.3333, 0.1214], ["C", 0.6667, 0.6667, 0.1214], ["C", 0.8333, 0.0, 0.1214], ["C", 0.6667, 0.1667, 0.1214], ["C", 0.8333, 0.5, 0.1214], ["C", 0.0, 0.8333, 0.1214], ["C", 0.0, 0.3333, 0.1214], ["Si", 0.1667, 0.6667, 0.1618], ["Si", 0.3333, 0.0, 0.1618], ["Si", 0.1667, 0.1667, 0.1618], ["Si", 0.3333, 0.5, 0.1618], ["Si", 0.5, 0.8333, 0.1618], ["Si", 0.5, 0.3333, 0.1618], ["Si", 0.6667, 0.6667, 0.1618], ["Si", 0.8333, 0.0, 0.1618], ["Si", 0.6667, 0.1667, 0.1618], ["Si", 0.8333, 0.5, 0.1618], ["Si", 0.0, 0.8333, 0.1618], ["Si", 0.0, 0.3333, 0.1618], ["C", 1.0, 0.5, 0.1752], ["C", 0.1667, 0.8333, 0.1752], ["C", 0.0, 0.0, 0.1752], ["C", 0.1667, 0.3333, 0.1752], ["C", 0.3333, 0.6667, 0.1752], ["C", 0.3333, 0.1667, 0.1752], ["C", 0.5, 0.5, 0.1752], ["C", 0.6667, 0.8333, 0.1752], ["C", 0.5, 1.0, 0.1752], ["C", 0.6667, 0.3333, 0.1752], ["C", 0.8333, 0.6667, 0.1752], ["C", 0.8333, 0.1667, 0.1752], ["Si", 1.0, 0.5, 0.2158], ["Si", 0.1667, 0.8333, 0.2158], ["Si", 0.0, 0.0, 0.2158], ["Si", 0.1667, 0.3333, 0.2158], ["Si", 0.3333, 0.6667, 0.2158], ["Si", 0.3333, 0.1667, 0.2158], ["Si", 0.5, 0.5, 0.2158], ["Si", 0.6667, 0.8333, 0.2158], ["Si", 0.5, 1.0, 0.2158], ["Si", 0.6667, 0.3333, 0.2158], ["Si", 0.8333, 0.6667, 0.2158], ["Si", 0.8333, 0.1667, 0.2158], ["C", 0.1667, 0.6667, 0.2293], ["C", 0.3333, 0.0, 0.2293], ["C", 0.1667, 0.1667, 0.2293], ["C", 0.3333, 0.5, 0.2293], ["C", 0.5, 0.8333, 0.2293], ["C", 0.5, 0.3333, 0.2293], ["C", 0.6667, 0.6667, 0.2293], ["C", 0.8333, 0.0, 0.2293], ["C", 0.6667, 0.1667, 0.2293], ["C", 0.8333, 0.5, 0.2293], ["C", 0.0, 0.8333, 0.2293], ["C", 0.0, 0.3333, 0.2293], ["H", 0.1667, 0.6667, 0.2522], ["H", 0.3333, 0.0, 0.2522], ["H", 0.1667, 0.1667, 0.2522], ["H", 0.3333, 0.5, 0.2522], ["H", 0.5, 0.8333, 0.2522], ["H", 0.5, 0.3333, 0.2522], ["H", 0.6667, 0.6667, 0.2522], ["H", 0.8333, 0.0, 0.2522], ["H", 0.6667, 0.1667, 0.2522], ["H", 0.8333, 0.5, 0.2522], ["H", 0.0, 0.8333, 0.2522], ["H", 0.0, 0.3333, 0.2522], ["O", 0.4219, 0.0175, 0.8685], ["O", 0.6911, 0.1979, 0.6748], ["O", 0.6234, 0.6166, 0.9203], ["O", 0.5384, 0.2976, 0.9206], ["Ge", 0.157, 0.8512, 0.6597], ["Ge", 0.5681, 0.8523, 0.7049], ["O", 0.8063, 0.3554, 0.8227], ["O", 0.7608, 0.9068, 0.9202], ["Ge", 0.0152, 0.202, 0.6416], ["O", 0.155, 0.4727, 0.7256], ["O", 0.1532, 0.34, 0.6207], ["Ge", 0.196, 0.5887, 0.6471], ["O", 0.153, 0.413, 0.8715], ["Ge", 0.9038, 0.5363, 0.8344], ["O", 0.8279, 0.6562, 0.6215], ["O", 0.6667, 0.2604, 0.8805], ["Ge", 0.8294, 0.6492, 0.6589], ["Al", 0.3496, 0.0099, 0.7928], ["Ge", 0.6339, 0.3537, 0.853], ["Ge", 0.886, 0.1442, 0.7928], ["O", 0.0324, 0.9674, 0.7263], ["O", 0.6495, 0.124, 0.9222], ["O", 0.7013, 0.3322, 0.9644], ["O", 0.3457, 0.4153, 0.9106], ["O", 0.7614, 0.9411, 0.7035], ["O", 0.7196, 0.4409, 0.7704], ["O", 0.3615, 0.5372, 0.7723], ["O", 0.3303, 0.6819, 0.9651], ["Ge", 0.3256, 0.8077, 0.9398], ["Al", 0.6868, 0.2854, 0.7895], ["O", 0.5221, 0.1137, 0.7752], ["O", 0.9816, 0.8074, 0.6699], ["O", 0.4561, 0.3271, 0.6719], ["O", 0.9972, 0.9817, 0.9643], ["O", 0.0409, 0.5872, 0.8598], ["O", 0.0381, 0.5172, 0.6236], ["O", 0.1869, 0.711, 0.6707], ["Ge", 0.0654, 0.8677, 0.7522], ["O", 0.6786, 0.8389, 0.6214], ["O", 0.0228, 0.9173, 0.7847], ["O", 0.7843, 0.819, 0.8194], ["O", 0.1368, 0.326, 0.9648], ["O", 0.6788, 0.6583, 0.6697], ["O", 0.9987, 0.2129, 0.72], ["Ge", 0.5755, 0.7002, 0.6464], ["O", 0.4949, 0.8291, 0.9207], ["Ge", 0.0037, 0.5489, 0.9295], ["Al", 0.4486, 0.0558, 0.7392], ["Al", 0.6548, 0.9829, 0.9436], ["O", 0.1895, 0.1606, 0.8692], ["O", 0.6776, 0.3229, 0.622], ["O", 0.2707, 0.0953, 0.8112], ["O", 0.9851, 0.3189, 0.671], ["O", 0.761, 0.5385, 0.8535], ["Ge", 0.4833, 0.3567, 0.708], ["O", 0.1698, 0.5301, 0.8157], ["O", 0.5058, 0.9636, 0.7177], ["O", 0.829, 0.1355, 0.9635], ["Ge", 0.5996, 0.7537, 0.9058], ["Ge", 0.4949, 0.4331, 0.9288], ["O", 0.8587, 0.5108, 0.6702], ["O", 0.6634, 0.4993, 0.7153], ["O", 0.1772, 0.6776, 0.9179], ["O", 0.501, 0.5418, 0.6234], ["Ge", 0.0373, 0.9877, 0.8779], ["O", 0.3423, 0.979, 0.9226], ["O", 0.2999, 0.1413, 0.9633], ["Ge", 0.1901, 0.567, 0.8526], ["Ge", 0.2309, 0.4305, 0.7962], ["Al", 0.6632, 0.1693, 0.6384], ["Ge", 0.5057, 0.1123, 0.9003], ["O", 0.3379, 0.6762, 0.6218], ["O", 0.8375, 0.1755, 0.6231], ["O", 0.9976, 0.0418, 0.6237], ["O", 0.4575, 0.3213, 0.8632], ["O", 0.6134, 0.7366, 0.8696], ["O", 0.8295, 0.2593, 0.7705], ["O", 0.3044, 0.3703, 0.8223], ["Ge", 0.4361, 0.8921, 0.846], ["O", 0.3179, 0.1759, 0.6221], ["O", 0.8856, 0.0039, 0.8681], ["O", 0.2594, 0.9386, 0.7571], ["O", 0.8314, 0.6918, 0.965], ["O", 0.0561, 0.9299, 0.9123], ["O", 0.4953, 0.6975, 0.7249], ["Ge", 0.9522, 0.8256, 0.8169], ["O", 0.1398, 0.2052, 0.67], ["O", 0.3338, 0.3923, 0.716], ["O", 0.3522, 0.7201, 0.8624], ["O", 0.8398, 0.5267, 0.9184], ["Al", 0.8316, 0.8384, 0.9479], ["O", 0.1811, 0.843, 0.9639], ["Ge", 0.8441, 0.3549, 0.6842], ["O", 0.0791, 0.303, 0.7759], ["Al", 0.9914, 0.2491, 0.9412], ["O", 0.5021, 0.9699, 0.9657], ["O", 0.8716, 0.3987, 0.7219], ["O", 0.4473, 0.2061, 0.7269], ["Al", 0.3453, 0.5455, 0.7362], ["O", 0.954, 0.6673, 0.8077], ["O", 0.0187, 0.5374, 0.9669], ["Al", 0.2998, 0.1815, 0.6587], ["Ge", 0.7323, 0.886, 0.8483], ["O", 0.9291, 0.3555, 0.9245], ["O", 0.2703, 0.0187, 0.6732], ["O", 0.5158, 0.7929, 0.6687], ["Al", 0.1877, 0.9902, 0.9411], ["O", 0.0516, 0.1869, 0.9132], ["O", 0.1673, 0.8419, 0.6221], ["O", 0.5225, 0.0181, 0.6223], ["O", 0.0416, 0.8762, 0.8502], ["Al", 0.7355, 0.3326, 0.9262], ["Ge", 0.1578, 0.3545, 0.6954], ["Ge", 0.9005, 0.0212, 0.7287], ["O", 0.9608, 0.684, 0.7408], ["Al", 0.985, 0.3375, 0.7456], ["O", 0.8382, 0.0151, 0.7629], ["Ge", 0.3665, 0.2515, 0.8303], ["Ge", 0.1926, 0.2998, 0.8908], ["O", 0.258, 0.4999, 0.6698], ["Ge", 0.7993, 0.5142, 0.7388], ["O", 0.5517, 0.287, 0.8179], ["O", 0.3497, 0.879, 0.8144], ["O", 0.6239, 0.9611, 0.8397], ["O", 0.4801, 0.4689, 0.9648], ["O", 0.6783, 0.8445, 0.9674]]}, "structure_after_r2scan": {"lattice_angstrom": [[9.228, 5.328, 0.0], [-9.228, 5.328, 0.0], [0.0, 0.0, 46.674]], "sites_fractional": [["Si", 0.0076, 0.5053, 0.5886], ["Si", 0.1673, 0.8383, 0.5877], ["Si", 0.9995, 0.0082, 0.5882], ["Si", 0.1659, 0.3353, 0.5857], ["Si", 0.3335, 0.6701, 0.5867], ["Si", 0.3324, 0.1705, 0.5881], ["Si", 0.5007, 0.5087, 0.5887], ["Si", 0.6683, 0.8349, 0.5869], ["Si", 0.5008, 0.0018, 0.5875], ["Si", 0.6691, 0.3356, 0.5879], ["Si", 0.8334, 0.6668, 0.5873], ["Si", 0.8333, 0.1691, 0.5859], ["C", 0.1678, 0.6713, 0.5736], ["C", 0.334, 0.0032, 0.5742], ["C", 0.1662, 0.1688, 0.5731], ["C", 0.3325, 0.5021, 0.5736], ["C", 0.5006, 0.8345, 0.5738], ["C", 0.5013, 0.3389, 0.5754], ["C", 0.6677, 0.6683, 0.5734], ["C", 0.8325, 0.0023, 0.5735], ["C", 0.6668, 0.1679, 0.573], ["C", 0.8374, 0.5016, 0.5745], ["C", 0.9991, 0.8382, 0.5751], ["C", 0.999, 0.3358, 0.5732], ["Si", 0.1669, 0.6676, 0.5335], ["Si", 0.3338, 0.0007, 0.5338], ["Si", 0.1667, 0.1668, 0.5333], ["Si", 0.3336, 0.5004, 0.5334], ["Si", 0.5002, 0.8337, 0.5334], ["Si", 0.5005, 0.335, 0.5342], ["Si", 0.6668, 0.6667, 0.5334], ["Si", 0.8334, 0.0004, 0.5332], ["Si", 0.667, 0.167, 0.5331], ["Si", 0.8346, 0.5002, 0.5338], ["Si", 0.0001, 0.8349, 0.534], ["Si", 0.9996, 0.3342, 0.5331], ["C", 0.1667, 0.5, 0.5198], ["C", 0.3333, 0.8333, 0.5198], ["C", 0.1667, 1.0, 0.5198], ["C", 0.3333, 0.3333, 0.5198], ["C", 0.5, 0.6667, 0.5198], ["C", 0.5, 0.1667, 0.5198], ["C", 0.6667, 0.5, 0.5198], ["C", 0.8333, 0.8333, 0.5198], ["C", 0.6667, 1.0, 0.5198], ["C", 0.8333, 0.3333, 0.5198], ["C", 0.0, 0.6667, 0.5198], ["C", 0.0, 0.1667, 0.5198], ["Si", 0.1667, 0.5, 0.4793], ["Si", 0.3333, 0.8333, 0.4793], ["Si", 0.1667, 1.0, 0.4793], ["Si", 0.3333, 0.3333, 0.4793], ["Si", 0.5, 0.6667, 0.4793], ["Si", 0.5, 0.1667, 0.4793], ["Si", 0.6667, 0.5, 0.4793], ["Si", 0.8333, 0.8333, 0.4793], ["Si", 0.6667, 1.0, 0.4793], ["Si", 0.8333, 0.3333, 0.4793], ["Si", 0.0, 0.6667, 0.4793], ["Si", 0.0, 0.1667, 0.4793], ["C", 0.1667, 0.6667, 0.4657], ["C", 0.3333, 0.0, 0.4657], ["C", 0.1667, 0.1667, 0.4657], ["C", 0.3333, 0.5, 0.4657], ["C", 0.5, 0.8333, 0.4657], ["C", 0.5, 0.3333, 0.4657], ["C", 0.6667, 0.6667, 0.4657], ["C", 0.8333, 0.0, 0.4657], ["C", 0.6667, 0.1667, 0.4657], ["C", 0.8333, 0.5, 0.4657], ["C", 0.0, 0.8333, 0.4657], ["C", 0.0, 0.3333, 0.4657], ["Si", 0.1667, 0.6667, 0.4253], ["Si", 0.3333, 0.0, 0.4253], ["Si", 0.1667, 0.1667, 0.4253], ["Si", 0.3333, 0.5, 0.4253], ["Si", 0.5, 0.8333, 0.4253], ["Si", 0.5, 0.3333, 0.4253], ["Si", 0.6667, 0.6667, 0.4253], ["Si", 0.8333, 0.0, 0.4253], ["Si", 0.6667, 0.1667, 0.4253], ["Si", 0.8333, 0.5, 0.4253], ["Si", 0.0, 0.8333, 0.4253], ["Si", 0.0, 0.3333, 0.4253], ["C", 1.0, 0.5, 0.4119], ["C", 0.1667, 0.8333, 0.4119], ["C", 0.0, 0.0, 0.4119], ["C", 0.1667, 0.3333, 0.4119], ["C", 0.3333, 0.6667, 0.4119], ["C", 0.3333, 0.1667, 0.4119], ["C", 0.5, 0.5, 0.4119], ["C", 0.6667, 0.8333, 0.4119], ["C", 0.5, 1.0, 0.4119], ["C", 0.6667, 0.3333, 0.4119], ["C", 0.8333, 0.6667, 0.4119], ["C", 0.8333, 0.1667, 0.4119], ["Si", 1.0, 0.5, 0.3714], ["Si", 0.1667, 0.8333, 0.3714], ["Si", 0.0, 0.0, 0.3714], ["Si", 0.1667, 0.3333, 0.3714], ["Si", 0.3333, 0.6667, 0.3714], ["Si", 0.3333, 0.1667, 0.3714], ["Si", 0.5, 0.5, 0.3714], ["Si", 0.6667, 0.8333, 0.3714], ["Si", 0.5, 1.0, 0.3714], ["Si", 0.6667, 0.3333, 0.3714], ["Si", 0.8333, 0.6667, 0.3714], ["Si", 0.8333, 0.1667, 0.3714], ["C", 0.1667, 0.6667, 0.3578], ["C", 0.3333, 0.0, 0.3578], ["C", 0.1667, 0.1667, 0.3578], ["C", 0.3333, 0.5, 0.3578], ["C", 0.5, 0.8333, 0.3578], ["C", 0.5, 0.3333, 0.3578], ["C", 0.6667, 0.6667, 0.3578], ["C", 0.8333, 0.0, 0.3578], ["C", 0.6667, 0.1667, 0.3578], ["C", 0.8333, 0.5, 0.3578], ["C", 0.0, 0.8333, 0.3578], ["C", 0.0, 0.3333, 0.3578], ["H", 0.1667, 0.6667, 0.3349], ["H", 0.3333, 0.0, 0.3349], ["H", 0.1667, 0.1667, 0.3349], ["H", 0.3333, 0.5, 0.3349], ["H", 0.5, 0.8333, 0.3349], ["H", 0.5, 0.3333, 0.3349], ["H", 0.6667, 0.6667, 0.3349], ["H", 0.8333, 0.0, 0.3349], ["H", 0.6667, 0.1667, 0.3349], ["H", 0.8333, 0.5, 0.3349], ["H", 0.0, 0.8333, 0.3349], ["H", 0.0, 0.3333, 0.3349], ["Si", 0.9998, 0.5034, 0.9999], ["Si", 0.168, 0.8315, 0.0001], ["Si", 0.0012, 0.9977, 0.0002], ["Si", 0.1633, 0.333, 0.9994], ["Si", 0.3326, 0.6683, 0.9997], ["Si", 0.328, 0.1614, 0.9975], ["Si", 0.4963, 0.4935, 0.9991], ["Si", 0.6666, 0.8317, 0.0012], ["Si", 0.5009, 0.9966, 0.0003], ["Si", 0.6689, 0.3306, 0.9986], ["Si", 0.8328, 0.669, 0.9984], ["Si", 0.8331, 0.1623, 0.9995], ["C", 0.1664, 0.6663, 0.0141], ["C", 0.3335, 0.9981, 0.0131], ["C", 0.1652, 0.1659, 0.0132], ["C", 0.3313, 0.4989, 0.0126], ["C", 0.4994, 0.8301, 0.0144], ["C", 0.4974, 0.3267, 0.0122], ["C", 0.6625, 0.6616, 0.0132], ["C", 0.8349, 0.9981, 0.0141], ["C", 0.6672, 0.1632, 0.0133], ["C", 0.8308, 0.5005, 0.0129], ["C", 0.0012, 0.8315, 0.0135], ["C", 0.9953, 0.3322, 0.0132], ["Si", 0.1671, 0.6673, 0.0539], ["Si", 0.3339, 0.0004, 0.0535], ["Si", 0.167, 0.1669, 0.0535], ["Si", 0.3334, 0.5004, 0.0533], ["Si", 0.5001, 0.8329, 0.0541], ["Si", 0.4997, 0.332, 0.053], ["Si", 0.6661, 0.6657, 0.0535], ["Si", 0.8344, 0.0005, 0.054], ["Si", 0.6673, 0.1665, 0.0536], ["Si", 0.8332, 0.5008, 0.0533], ["Si", 0.0007, 0.8331, 0.0537], ["Si", 0.9991, 0.3332, 0.0536], ["C", 0.1667, 0.5, 0.0673], ["C", 0.3333, 0.8333, 0.0673], ["C", 0.1667, 1.0, 0.0673], ["C", 0.3333, 0.3333, 0.0673], ["C", 0.5, 0.6667, 0.0673], ["C", 0.5, 0.1667, 0.0673], ["C", 0.6667, 0.5, 0.0673], ["C", 0.8333, 0.8333, 0.0673], ["C", 0.6667, 1.0, 0.0673], ["C", 0.8333, 0.3333, 0.0673], ["C", 0.0, 0.6667, 0.0673], ["C", 0.0, 0.1667, 0.0673], ["Si", 0.1667, 0.5, 0.1079], ["Si", 0.3333, 0.8333, 0.1079], ["Si", 0.1667, 1.0, 0.1079], ["Si", 0.3333, 0.3333, 0.1079], ["Si", 0.5, 0.6667, 0.1079], ["Si", 0.5, 0.1667, 0.1079], ["Si", 0.6667, 0.5, 0.1079], ["Si", 0.8333, 0.8333, 0.1079], ["Si", 0.6667, 1.0, 0.1079], ["Si", 0.8333, 0.3333, 0.1079], ["Si", 0.0, 0.6667, 0.1079], ["Si", 0.0, 0.1667, 0.1079], ["C", 0.1667, 0.6667, 0.1214], ["C", 0.3333, 0.0, 0.1214], ["C", 0.1667, 0.1667, 0.1214], ["C", 0.3333, 0.5, 0.1214], ["C", 0.5, 0.8333, 0.1214], ["C", 0.5, 0.3333, 0.1214], ["C", 0.6667, 0.6667, 0.1214], ["C", 0.8333, 0.0, 0.1214], ["C", 0.6667, 0.1667, 0.1214], ["C", 0.8333, 0.5, 0.1214], ["C", 0.0, 0.8333, 0.1214], ["C", 0.0, 0.3333, 0.1214], ["Si", 0.1667, 0.6667, 0.1618], ["Si", 0.3333, 0.0, 0.1618], ["Si", 0.1667, 0.1667, 0.1618], ["Si", 0.3333, 0.5, 0.1618], ["Si", 0.5, 0.8333, 0.1618], ["Si", 0.5, 0.3333, 0.1618], ["Si", 0.6667, 0.6667, 0.1618], ["Si", 0.8333, 0.0, 0.1618], ["Si", 0.6667, 0.1667, 0.1618], ["Si", 0.8333, 0.5, 0.1618], ["Si", 0.0, 0.8333, 0.1618], ["Si", 0.0, 0.3333, 0.1618], ["C", 1.0, 0.5, 0.1752], ["C", 0.1667, 0.8333, 0.1752], ["C", 0.0, 0.0, 0.1752], ["C", 0.1667, 0.3333, 0.1752], ["C", 0.3333, 0.6667, 0.1752], ["C", 0.3333, 0.1667, 0.1752], ["C", 0.5, 0.5, 0.1752], ["C", 0.6667, 0.8333, 0.1752], ["C", 0.5, 1.0, 0.1752], ["C", 0.6667, 0.3333, 0.1752], ["C", 0.8333, 0.6667, 0.1752], ["C", 0.8333, 0.1667, 0.1752], ["Si", 1.0, 0.5, 0.2158], ["Si", 0.1667, 0.8333, 0.2158], ["Si", 0.0, 0.0, 0.2158], ["Si", 0.1667, 0.3333, 0.2158], ["Si", 0.3333, 0.6667, 0.2158], ["Si", 0.3333, 0.1667, 0.2158], ["Si", 0.5, 0.5, 0.2158], ["Si", 0.6667, 0.8333, 0.2158], ["Si", 0.5, 1.0, 0.2158], ["Si", 0.6667, 0.3333, 0.2158], ["Si", 0.8333, 0.6667, 0.2158], ["Si", 0.8333, 0.1667, 0.2158], ["C", 0.1667, 0.6667, 0.2293], ["C", 0.3333, 0.0, 0.2293], ["C", 0.1667, 0.1667, 0.2293], ["C", 0.3333, 0.5, 0.2293], ["C", 0.5, 0.8333, 0.2293], ["C", 0.5, 0.3333, 0.2293], ["C", 0.6667, 0.6667, 0.2293], ["C", 0.8333, 0.0, 0.2293], ["C", 0.6667, 0.1667, 0.2293], ["C", 0.8333, 0.5, 0.2293], ["C", 0.0, 0.8333, 0.2293], ["C", 0.0, 0.3333, 0.2293], ["H", 0.1667, 0.6667, 0.2522], ["H", 0.3333, 0.0, 0.2522], ["H", 0.1667, 0.1667, 0.2522], ["H", 0.3333, 0.5, 0.2522], ["H", 0.5, 0.8333, 0.2522], ["H", 0.5, 0.3333, 0.2522], ["H", 0.6667, 0.6667, 0.2522], ["H", 0.8333, 0.0, 0.2522], ["H", 0.6667, 0.1667, 0.2522], ["H", 0.8333, 0.5, 0.2522], ["H", 0.0, 0.8333, 0.2522], ["H", 0.0, 0.3333, 0.2522], ["O", 0.4163, 0.9035, 0.8723], ["O", 0.6849, 0.1871, 0.6738], ["O", 0.6292, 0.639, 0.9231], ["O", 0.5463, 0.33, 0.9158], ["Ge", 0.152, 0.8426, 0.6595], ["Ge", 0.5533, 0.8343, 0.7053], ["O", 0.791, 0.301, 0.8185], ["O", 0.7625, 0.9249, 0.9197], ["Ge", 0.0096, 0.1931, 0.6404], ["O", 0.1354, 0.445, 0.7243], ["O", 0.1497, 0.3339, 0.6206], ["Ge", 0.1936, 0.5831, 0.6466], ["O", 0.1473, 0.3348, 0.8649], ["Ge", 0.882, 0.4668, 0.8361], ["O", 0.8256, 0.6516, 0.6214], ["O", 0.5675, 0.184, 0.8707], ["Ge", 0.825, 0.6432, 0.6585], ["Al", 0.3384, 0.9593, 0.7935], ["Ge", 0.5821, 0.3349, 0.8541], ["Ge", 0.8615, 0.1238, 0.7891], ["O", 0.0228, 0.9444, 0.7297], ["O", 0.6405, 0.1254, 0.9195], ["O", 0.6803, 0.3215, 0.965], ["O", 0.3458, 0.4183, 0.9095], ["O", 0.7447, 0.9062, 0.7056], ["O", 0.7093, 0.4167, 0.7699], ["O", 0.3378, 0.5079, 0.7718], ["O", 0.328, 0.6822, 0.9652], ["Ge", 0.3102, 0.7981, 0.9397], ["Al", 0.6662, 0.2564, 0.788], ["O", 0.5046, 0.0845, 0.776], ["O", 0.9773, 0.8001, 0.67], ["O", 0.4505, 0.312, 0.6724], ["O", 0.0003, 0.9832, 0.9646], ["O", 0.0152, 0.5052, 0.8622], ["O", 0.035, 0.5118, 0.6237], ["O", 0.183, 0.7035, 0.6706], ["Ge", 0.0549, 0.8385, 0.754], ["O", 0.6753, 0.8339, 0.6218], ["O", 0.0255, 0.872, 0.7892], ["O", 0.7781, 0.7607, 0.8218], ["O", 0.1423, 0.3273, 0.9656], ["O", 0.6735, 0.6493, 0.6695], ["O", 0.9753, 0.1801, 0.7182], ["Ge", 0.5714, 0.6924, 0.6461], ["O", 0.4914, 0.8349, 0.922], ["Ge", 0.999, 0.5257, 0.9283], ["Al", 0.4344, 0.0367, 0.7393], ["Al", 0.6582, 0.9917, 0.9445], ["O", 0.199, 0.1051, 0.8779], ["O", 0.6762, 0.3183, 0.622], ["O", 0.2795, 0.038, 0.8186], ["O", 0.9792, 0.3079, 0.6704], ["O", 0.75, 0.4864, 0.8565], ["Ge", 0.4716, 0.3387, 0.7084], ["O", 0.1295, 0.4665, 0.815], ["O", 0.5019, 0.9558, 0.7172], ["O", 0.8314, 0.1414, 0.9635], ["Ge", 0.6015, 0.7698, 0.9068], ["Ge", 0.5001, 0.452, 0.9288], ["O", 0.8552, 0.5065, 0.671], ["O", 0.6503, 0.4846, 0.7159], ["O", 0.1697, 0.6665, 0.9174], ["O", 0.4973, 0.5351, 0.6233], ["Ge", 0.0264, 0.9468, 0.8802], ["O", 0.3271, 0.9658, 0.9209], ["O", 0.2968, 0.1349, 0.9634], ["Ge", 0.1676, 0.4955, 0.8517], ["Ge", 0.199, 0.3879, 0.7924], ["Al", 0.659, 0.1616, 0.6373], ["Ge", 0.4828, 0.0467, 0.8964], ["O", 0.3365, 0.6719, 0.6218], ["O", 0.8341, 0.1699, 0.6228], ["O", 0.9944, 0.0346, 0.6233], ["O", 0.413, 0.3284, 0.8556], ["O", 0.6095, 0.7311, 0.8715], ["O", 0.7946, 0.2178, 0.7655], ["O", 0.2297, 0.2601, 0.8082], ["Ge", 0.4292, 0.8182, 0.8415], ["O", 0.3162, 0.1694, 0.6219], ["O", 0.8911, 0.9798, 0.8654], ["O", 0.2493, 0.9094, 0.7571], ["O", 0.8329, 0.6939, 0.9645], ["O", 0.0094, 0.8857, 0.9168], ["O", 0.4689, 0.6831, 0.7262], ["Ge", 0.9483, 0.772, 0.8207], ["O", 0.1346, 0.1952, 0.669], ["O", 0.3223, 0.3756, 0.7154], ["O", 0.3428, 0.639, 0.8551], ["O", 0.8343, 0.5037, 0.9181], ["Al", 0.8396, 0.8388, 0.9445], ["O", 0.1779, 0.8398, 0.964], ["Ge", 0.8373, 0.3455, 0.6822], ["O", 0.0432, 0.2728, 0.7721], ["Al", 0.0025, 0.2413, 0.9413], ["O", 0.5077, 0.9805, 0.9658], ["O", 0.8568, 0.3798, 0.7203], ["O", 0.437, 0.1925, 0.729], ["Al", 0.3256, 0.5235, 0.7355], ["O", 0.9471, 0.6127, 0.8121], ["O", 0.0098, 0.525, 0.9661], ["Al", 0.2945, 0.1708, 0.6581], ["Ge", 0.7344, 0.8547, 0.8466], ["O", 0.9498, 0.345, 0.9219], ["O", 0.2641, 0.0096, 0.6734], ["O", 0.5073, 0.7787, 0.669], ["Al", 0.1642, 0.9833, 0.9435], ["O", 0.0718, 0.1673, 0.9172], ["O", 0.1636, 0.8357, 0.6221], ["O", 0.5172, 0.0115, 0.6219], ["O", 0.0295, 0.8252, 0.8548], ["Al", 0.7022, 0.3234, 0.9281], ["Ge", 0.1499, 0.3408, 0.6935], ["Ge", 0.8878, 0.9944, 0.7294], ["O", 0.9508, 0.6584, 0.7414], ["Al", 0.9576, 0.3073, 0.7415], ["O", 0.8261, 0.9788, 0.7646], ["Ge", 0.3493, 0.2187, 0.8237], ["Ge", 0.2066, 0.266, 0.892], ["O", 0.2521, 0.4923, 0.6696], ["Ge", 0.7861, 0.493, 0.7383], ["O", 0.5413, 0.2866, 0.8157], ["O", 0.3396, 0.8185, 0.8111], ["O", 0.6172, 0.9067, 0.8312], ["O", 0.4756, 0.4702, 0.965], ["O", 0.6832, 0.8495, 0.9666]]}, "definitions": "The barrier for holes is the channel's valence edge less the insulator's, and that for electrons is the insulator's conduction edge less the channel's. By our own rule, the glass's valence edge passes over one filled level for every 20 anions, which in oxides usually puts it 0.2 to 0.7 eV under the highest, and with nitrogen can put it further. Its conduction edge passes over up to as many empty levels that are spread over fewer than ten atoms.", "run_times": ["r²SCAN and HSE06 on the channel's crystal (8 atoms): 8 s on 16 vCPUs (Intel Xeon).", "melt, quench and vibrations of the glass with PET-MAD, 6 runs (114 atoms): 1,152 to 2,386 s each on 4 vCPUs (AMD EPYC, Intel Xeon).", "r²SCAN relaxation of the glass in the DFT code, 6 runs (114 atoms): 178 to 1,010 s each on 16 vCPUs (Intel Xeon).", "levels of the glass in the DFT code, once with HSE06 and twice with dielectric-dependent PBE0, 6 runs (114 atoms): 486 to 1,150 s each on 16 vCPUs (AMD EPYC, Intel Xeon).", "melt and quench of the insulator on the channel with PET-MAD, 10 runs (294 atoms): 722 to 1,691 s each on 16 vCPUs (AMD EPYC, Intel Xeon).", "r²SCAN relaxation of the stack in the DFT code, 10 runs (390 atoms): 276 to 544 s each on 16 vCPUs (Intel Xeon)."]}